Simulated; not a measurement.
{"subject": "Diffusion of one Mg adatom on TiN(111), with a full layer of F in the places of the next N", "series": ["Adatoms on TiN(111), with a full layer of F in the places of the next N, in which the adatom changes"], "substrate": "The cell has Ti₄₈F₁₂N₃₆O₁₂ and one adatom, in 10.35 × 10.35 Å at 120°, and is 24.9 Å high. The slab was cut from the bulk crystal, with 7 atomic layers, of which 4 are Ti. The lowest 3 are held at the bulk's places. A held layer of O covers its back. Its lattice constants are r²SCAN+rVV10's. The full, ordered layer is an idealised ending. The clean slab was relaxed in each semilocal method, also from one random shake, which found nothing lower by over 0.02 eV.", "method": {"r²SCAN+rVV10": "Plane-wave PAW in the DFT code, with a cutoff of 570 eV (the middle of a smooth one), 3 × 3 k-points centred on Γ, Gaussian smearing of 0.15 eV extrapolated to zero, and a dipole correction. Spin is collinear, with a free moment. Each site and saddle is converged to 0.03 eV/Å on DFT's own forces, and each saddle's DFT curvature along its path is negative or nearly zero, unless a doubt says otherwise. Forces had an SCF tolerance of 1e-6 eV an atom, which is looser than the default. Each energy had the default, and the program's search for lower electronic states.", "rev-vdW-DF2": "Converged in the same way in the same cell, with a cutoff of 510 eV. r²SCAN+rVV10's points didn't give its barriers, so it had a search of its own, from those paths.", "RPBE": "Converged in the same way in the same cell, with a cutoff of 510 eV. r²SCAN+rVV10's points didn't give its barriers, so it had a search of its own, from those paths.", "search": "The learned potential PET-MAD-S v1.6.0, corrected to this case's 106 r²SCAN+rVV10 points, proposed the structures. From 6 unlike places it found 6 sites and traced 6 paths between sites. Exchange with the surface's atoms isn't covered. Every energy here is DFT's, but which sites a saddle joins, and the stability of each point in other directions, rest on that corrected potential. Two uncorrected potentials also relaxed starts on and between the surface's caps. DFT tried 4 proposals of theirs, which gave a site under the lowest until then.", "left_out": "The energies have no zero-point or thermal part, and no spin–orbit coupling. The cell is neutral, and the surface has no defects but those named."}, "known_errors": ["Against 87 measured barriers on flat faces, mostly of metals, r²SCAN+rVV10's median error is 26% (0.08 eV), more often too high than too low, which misses our mark of 20%. Between cases that share an adatom or a substrate and differ by over 0.1 eV, it has the right order in 169 of 186 pairs, with a mean error of 47% of the mean difference. The measurements have errors too, and those of different laboratories sometimes differ severalfold. Only 9 of them aren't on metals (Ge(001), Si(001), TiO2(110), graphene), and there the median error is 31% (0.09 eV), or 26% in PBEsol.", "Against 26 measured adsorption energies of metal atoms, nearly all on metals, r²SCAN+rVV10's median error is 26% (0.53 eV; always guessing the measured median gives 15%), and it binds too strongly in 21. That misses our mark of 10%.", "A harder search from other starts, begun on another potential, was made for 19 random cases of this sort (4 slower ones, on the less symmetric faces above all, had not ended, and may do worse). It changed 1 of 18 barriers by over 0.03 eV (+0.12 eV), and 3 more had a value in only one of the searches. Rearranged structures are only met by chance, and it met one over 0.1 eV below the usual search's lowest in 4 of those cases. In one its lowest site was 0.1 eV (3%) lower.", "Thicker or wider slabs of this sort weren't tried with an adatom."], "meanings": "An adsorption energy is from the clean slab and the free atom, and is negative where the atom binds. A barrier for hopping is the highest saddle on the lowest route that was found from the adatom's lowest site to a copy of it, less that site's energy. A structure counts as rearranged, and not as a site, if an atom of the slab has left its place, or if the adatom lies over 2 Å below where it would touch the slab from above (by covalent radii). The capping F isn't counted in that height, so a site may lie between the caps or under them. At a site no such F has come off the slab.", "doubts": ["Some of these results are doubtful; see the notes after them."], "energies_eV": {"adsorption energy": {"r²SCAN+rVV10": -0.201, "rev-vdW-DF2": -0.15, "RPBE": -0.029}}, "not_found": ["The barrier for hopping in the easiest direction isn't given, as the searches disagree on the route. r²SCAN+rVV10's has its top at 0.29 eV, and at 0.29 in RPBE, whose own search found another at 0.00. Which of them is right wasn't settled."], "agreement_between_methods": ["The adsorption energy spans 0.172 eV among these 3 methods, or 136% of their mean size.", "They agree on the sign of each energy that more than one of them gives."], "sites_and_saddles_in_r²SCAN+rVV10": {"lowest site": {"nearest_neighbours_A": "2 F at 2.06, 1 F at 2.08, 2 Ti at 3.31, 1 Ti at 3.36", "height_over_the_clean_slab's_outermost_atom_A": 1.55, "most_displaced_atom_of_the_slab": "F, by 0.29 Å", "adatom's_Bader_charge_e": 1.02, "adatom's_Hirshfeld_moment_muB": 0.83, "cell's_moment_muB": 0.92, "change_in_the_work_function_eV": -0.48, "atoms_around_the_adatom_A": "Mg 0.00 0.00 0.00; F 0.73 1.41 -1.32; F -1.58 0.07 -1.32; F 0.75 -1.30 -1.44; Ti 1.74 0.15 -2.81; Ti -1.00 -1.43 -2.81; Ti -0.91 1.57 -2.82; F 3.40 0.05 -1.49; F -1.74 -2.92 -1.49; F -1.74 3.02 -1.50; N -0.03 0.06 -3.85"}, "saddle of the hop, whose barrier isn't given": {"energy_over_the_lowest_site_eV": 0.291, "nearest_neighbours_A": "1 F at 2.14, 1 F at 2.53, 1 F at 3.22, 1 F at 3.32, 1 Ti at 3.44, 1 Ti at 3.85", "height_over_the_clean_slab's_outermost_atom_A": 2.01, "most_displaced_atom_of_the_slab": "F, by 0.21 Å", "adatom's_Bader_charge_e": 0.62, "adatom's_Hirshfeld_moment_muB": 0.42, "cell's_moment_muB": 0.32, "change_in_the_work_function_eV": -0.19, "adatom's_rough_share_of_the_motion_along_the_path": 0.68, "atoms_around_the_adatom_A": "Mg 0.00 0.00 0.00; F -1.01 -0.47 -1.83; F 1.39 0.93 -1.90; F 1.47 -2.00 -2.05; F -1.09 2.43 -1.97; Ti -0.25 0.98 -3.29; Ti -0.30 -2.02 -3.26; Ti 2.37 -0.47 -3.26; F -1.10 -3.52 -1.97"}, "other site 1": {"energy_over_the_lowest_site_eV": 0.076, "nearest_neighbours_A": "1 F at 3.60, 1 F at 3.63, 1 F at 3.64", "height_over_the_clean_slab's_outermost_atom_A": 3.18, "most_displaced_atom_of_the_slab": "F, by 0.01 Å", "adatom's_Bader_charge_e": 0.08, "adatom's_Hirshfeld_moment_muB": 0.0, "change_in_the_work_function_eV": 0.0, "atoms_around_the_adatom_A": "Mg 0.00 0.00 0.00; F 0.85 1.44 -3.18; F -1.74 -0.05 -3.18; F 0.85 -1.55 -3.18; F -1.73 2.94 -3.18; F 3.44 -0.05 -3.18; F -1.73 -3.04 -3.18"}, "other site 2": {"energy_over_the_lowest_site_eV": 0.077, "nearest_neighbours_A": "1 F at 3.35, 1 F at 3.94, 1 F at 3.95", "height_over_the_clean_slab's_outermost_atom_A": 3.23, "most_displaced_atom_of_the_slab": "Ti, by 0.01 Å", "adatom's_Bader_charge_e": 0.07, "adatom's_Hirshfeld_moment_muB": 0.0, "change_in_the_work_function_eV": 0.0, "atoms_around_the_adatom_A": "Mg 0.00 0.00 0.00; F -0.43 -0.77 -3.23; F -0.43 2.22 -3.23; F 2.16 0.73 -3.22; F -3.01 0.73 -3.23; F 2.16 -2.26 -3.23"}}, "in_the_other_searches": {"rev-vdW-DF2": {"lowest site": {"nearest_neighbours_A": "3 F at 3.55", "size_of_the_adatom's_moment_muB": 0.0}, "saddle of the easiest hop": {"nearest_neighbours_A": "1 F at 3.22, 1 F at 3.76, 1 F at 4.00, 1 F at 4.17", "size_of_the_adatom's_moment_muB": 0.0}}, "RPBE": {"lowest site": {"nearest_neighbours_A": "1 F at 4.36, 1 F at 4.38, 1 F at 4.81, 1 F at 4.83", "size_of_the_adatom's_moment_muB": 0.0}, "saddle of the easiest hop": {"nearest_neighbours_A": "1 F at 4.38, 1 F at 4.74, 1 F at 4.80, 1 F at 5.18, 1 F at 5.30", "size_of_the_adatom's_moment_muB": 0.0}}}, "clean_surface": {"work_function_eV": {"r²SCAN+rVV10": 4.28, "rev-vdW-DF2": 4.67, "RPBE": 4.54}, "top_layer's_d_band_centre_from_the_Fermi_level_eV": {"r²SCAN+rVV10": {"Ti": 0.63}}}, "free_atom": {"moment_muB": {"r²SCAN+rVV10": 0.0, "rev-vdW-DF2": 0.0, "RPBE": 0.0}}, "notes_on_the_results": {"doubts": ["The search in r²SCAN+rVV10 ended with a site or path that DFT hadn't converged and that might change a barrier."]}, "run_times": ["r²SCAN+rVV10 relaxation of a clean slab (108 atoms): 615 s on 16 vCPUs (AMD EPYC).", "search for sites and paths on the learned potential PET-MAD-S v1.6.0 (109 atoms): 232 s on 8 vCPUs (Intel Xeon).", "r²SCAN+rVV10 single points that steer the search in the DFT code, 12 runs (109 atoms): 11 to 27 s each on one H100.", "search for sites and paths on the learned potential PET-MAD-S v1.6.0, corrected to the DFT points so far, 22 runs (109 atoms): 102 to 832 s each on 8 vCPUs (AMD EPYC, Intel Xeon).", "r²SCAN+rVV10 points that settle a minimum, and its search for lower states, in the DFT code, 8 runs (109 atoms): 52 to 156 s each on one H100.", "r²SCAN+rVV10 points that settle a saddle, and its search for lower states, in the DFT code, 14 runs (109 atoms): 72 to 137 s each on one H100.", "search for sites between the caps, on the learned potential PET-MAD-S v1.6.0 (109 atoms): 50 s on 16 vCPUs (Intel Xeon).", "search for sites between the caps, on the learned potential PET-OMAD-S v1.0.0 (109 atoms): 54 s on 16 vCPUs (Intel Xeon).", "r²SCAN+rVV10 single point of a clean slab, with the search for lower states, in the DFT code (108 atoms): 613 s on 16 vCPUs (AMD EPYC).", "r²SCAN+rVV10 states of a free atom in the DFT code (1 atoms): 65 s on 8 vCPUs (AMD EPYC).", "r²SCAN+rVV10 single points for the adatom's vibrations in the DFT code, 2 runs (109 atoms): 47 to 51 s each on one H100.", "rev-vdW-DF2 relaxation of a clean slab, 2 runs (108 atoms): 41 to 285 s each on 16 vCPUs (AMD EPYC).", "rev-vdW-DF2 single point of a clean slab, with the search for lower states, in the DFT code (108 atoms): 246 s on 16 vCPUs (AMD EPYC).", "rev-vdW-DF2 states of a free atom in the DFT code (1 atoms): 17 s on 8 vCPUs (AMD EPYC).", "rev-vdW-DF2 points that settle a minimum, and its search for lower states, in the DFT code, 5 runs (109 atoms): 41 to 138 s each on one H100.", "rev-vdW-DF2 points that settle a saddle, and its search for lower states, in the DFT code, 4 runs (109 atoms): 53 to 118 s each on one H100.", "rev-vdW-DF2 single points that steer the search in the DFT code, 2 runs (109 atoms): 18 to 24 s each on one H100.", "RPBE relaxation of a clean slab, 2 runs (108 atoms): 29 to 284 s each on 16 vCPUs (AMD EPYC).", "RPBE single point of a clean slab, with the search for lower states, in the DFT code (108 atoms): 239 s on 16 vCPUs (AMD EPYC).", "RPBE states of a free atom in the DFT code (1 atoms): 10 s on 8 vCPUs (AMD EPYC).", "RPBE points that settle a minimum, and its search for lower states, in the DFT code, 6 runs (109 atoms): 37 to 103 s each on one H100.", "RPBE points that settle a saddle, and its search for lower states, in the DFT code, 5 runs (109 atoms): 60 to 98 s each on one H100.", "RPBE single points that steer the search in the DFT code, 3 runs (109 atoms): 16 to 23 s each on one H100."]}